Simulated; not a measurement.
{"formula": "Er3Pt4", "space_group": "R-3", "property": "electric field gradients and quadrupole couplings", "method": {"name": "r²SCAN", "program": "our DFT code", "known_error": "These runs use's own PAW data, which differ from the ground state's."}, "notes": ["The gradients are for atoms at rest. Vzz is the tensor's principal value of largest size. A site's number counts its element's sites in the structure's order.", "Spin–orbit coupling is left out, which can move the gradients at and beside Pt. In our tests it moved some heavy elements' by next to nothing, and Bi's in Bi₂Se₃ by over half.", "In our tests on five metals of lanthanides with 4f in the core, each relaxed in both codes, our DFT code's and VASP's gradients at atoms other than the lanthanide and Pt differed by up to a quarter, and small ones and their asymmetries by more.", "The remaining notes are on the crystal's structure and ground state.", "Er is calculated as trivalent, with its 4f electrons held in the core, so their moment and levels are left out. Its PAW file is pslibrary's, regenerated with an added f projector that was set by agreement with VASP.", "The ground state's values with spin–orbit coupling are our DFT code's without it, plus the changes that VASP finds in r²SCAN, since our DFT code can't add it with our PAW files that hold 4f electrons in the core."], "structure": {"cell": {"a": 13.01, "c": 5.661}, "sites": [["Er", "18f", 0.0419, 0.2101, 0.2374], ["Pt", "3a", 0, 0, 0], ["Pt", "3b", 0, 0, 0.5], ["Pt", "18f", 0.0526, 0.2713, 0.72]], "relaxed_in": "r²SCAN", "starting_structure": "a calculated one from the Materials Project"}, "values": {"sites": {"Er": {"Vzz_1e21_V_per_m2": null}, "Pt1": {"Vzz_1e21_V_per_m2": -38.2, "asymmetry": 0.0, "Vzz_axis": "along c (towards a neighbouring Pt)"}, "Pt2": {"Vzz_1e21_V_per_m2": -34.6, "asymmetry": 0.0, "Vzz_axis": "along c (towards a neighbouring Pt)"}, "Pt3": {"Vzz_1e21_V_per_m2": 13.4, "asymmetry": 0.67, "Vzz_axis": "towards a neighbouring Er"}}}, "ground_state": {"method": "r²SCAN", "program": "our DFT code", "energy_above_hull_meV_per_atom": 0, "magnetic_order_without_4f_moments": "none"}, "notes_on_the_results": {"notes": ["In 10²¹ V/m², Vzz comes out as −6.81 (asymmetry 0.67) at Er. That isn't given as a value, since the 4f electrons are frozen as a round shell, which leaves out their own gradient.", "By Löwdin's projections in our DFT code, Pt1's d orbitals hold 9.02 electrons, and dxy + dx²−y² − (dxz + dyz)/2 − dz² is +0.06, with z along the axis of Vzz; Pt2's d orbitals hold 9.06 electrons, and dxy + dx²−y² − (dxz + dyz)/2 − dz² is +0.08, with z along the axis of Vzz; Pt3's d orbitals hold 9.08 electrons, and dxy + dx²−y² − (dxz + dyz)/2 − dz² is 0.00, with z along the axis of Vzz. These counts move charge from anions to cations, so they compare only between sites with like neighbours, and to about 0.03 electron. A positive imbalance makes Vzz more positive, but uneven p orbitals, which aren't counted, often outweigh it.", "The gradient at Pt1, Pt2 and Pt3 is what is left of large parts that cancel.", "We haven't compared a gradient at Pt1, Pt2 and Pt3 with measurement, so the known error doesn't cover it."]}, "run_times": {"this_property": ["Our DFT code, r²SCAN single point with electric field gradients (14 atoms, 864 k-points): 36 s on 16 vCPUs (Intel Xeon).", "Our DFT code, r²SCAN single point with electric field gradients on a coarser k-mesh as a check (14 atoms, 320 k-points): 53 s on 4 vCPUs (Intel Xeon).", "Our DFT code, r²SCAN single point (14 atoms, 320 k-points): 20 s on 16 vCPUs (AMD EPYC).", "Together these used 18 vCPU-minutes."]}}